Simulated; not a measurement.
{"formula": "V2CuGa", "space_group": "Pmmm", "property": "magnetic ground state among collinear orders", "method": {"name": "r²SCAN", "program": "dft", "known_error": "On metals of V to Ni other than oxides and halides in our tests, it told rightly whether a magnet has a net moment or is an antiferromagnet in 82 of 96, made strong magnets' net moments 14% too large on average, and gave moments to 13 of 22 that have no magnetic order. Its competing phases and elements may have used any of our builds. Put on one zero, their energies agreed within 0.13 meV per atom in nine of ten, but about one magnetic run in fifty ended in another state."}, "notes": ["The moments are spins alone, and a site's is that within a sphere whose radius is about 0.4 of its atom's shortest bond.", "Plain r²SCAN's moments in the antiferromagnetic metals that we tested were about right where the measured ones are large, but 1 to 2 μB too high where those are about 2 μB or less. Plain r²SCAN also gives moments, small or large, to many metals that have no magnetic order."], "caution": "Some of these results are doubtful; see the notes after them.", "structure": {"cell": {"a": 2.612, "b": 4.029, "c": 5.084}, "sites": [["V", "2q", 0, 0, 0.2469], ["Cu", "1f", 0.5, 0.5, 0], ["Ga", "1h", 0.5, 0.5, 0.5]], "relaxed_in": "r²SCAN", "starting_structure": "a calculated one from the Alexandria database"}, "values": {"magnetic_order": "antiferromagnetic", "kind_of_order_is_decided_in_this_method": true, "net_moment_μB_per_formula_unit": 0.0, "site_moments_μB": {"V": [1.39, -1.39]}, "list_of_orders": [{"order": "the ground state's order (spins opposed in all of the V–V pairs at 2.49 Å, all at 2.57 Å, all at 2.59 Å and all at 3.97 Å)", "energy_meV_per_magnetic_atom": -105}, {"order": "spins opposed in all of the V–V pairs at 2.49 Å, all at 2.57 Å, all at 2.59 Å and half at 3.97 Å", "energy_meV_per_magnetic_atom": -80}, {"order": "spins opposed in all of the V–V pairs at 2.49 Å, all at 2.57 Å, all at 2.59 Å and none at 3.97 Å", "energy_meV_per_magnetic_atom": -53}, {"order": "spins opposed in none of the V–V pairs at 2.49 Å, all at 2.57 Å, all at 2.59 Å and all at 3.97 Å (0.9 μB on V)", "energy_meV_per_magnetic_atom": -30}, {"order": "parallel spins (0.2 μB on V)", "energy_meV_per_magnetic_atom": 0}]}, "ground_state": {"method": "r²SCAN", "program": "dft", "energy_above_hull_meV_per_atom": 37}, "notes_on_the_results": {"notes": ["By their coarse meshes of k-points, the list's energies can be several meV off.", "Spins are opposed in all of the V–V pairs at 2.51 Å and in all at 2.57 Å. The spins form alternating (112) layers, 1.7 Å apart.", "This is the lowest state found from 19 collinear starts. The list's distances and energies, per V, are from rougher runs with fewer k-points, on the structure relaxed from parallel spins. With the two compared states relaxed and with the full k-points, this state lies 117 meV per V below parallel spins. The list leaves out further states, from −24 up."]}}